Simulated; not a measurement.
{"formula": "Na2SrBiH", "space_group": "P4/mmm", "property": "electric field gradients and quadrupole couplings", "method": {"name": "r²SCAN+rVV10", "program": "dft", "known_error": "In our tests on 74 crystals, 83 quadrupole couplings of various elements lay typically 10% from the measured ones, and within 25% four times in five, though small ones can be far off."}, "notes": ["The gradients are for atoms at rest. Vzz is the tensor's principal value of largest size. A coupling is the size of eQVzz/h, for the isotope's tabulated quadrupole moment Q (Stone, IAEA, INDC(NDS)-0833, 2021, and for Bi arXiv:2503.19488). The gradients are calculated with harder PAW data than usual, which can change the gradients at elements other than Bi by about a tenth.", "Spin–orbit coupling is left out, which can move the gradients at and beside Bi. In our tests it moved some heavy elements' by next to nothing, and Bi's in Bi₂Se₃ by over half.", "Our tests had no ²H.", "The remaining notes are on the crystal's structure and ground state.", "Without spin–orbit coupling, the gap in r²SCAN+rVV10 of a compound of Pb, Bi or Po can be far wider than the real one, as it is in PbTe and Bi₂Te₃.", "With spin–orbit coupling a gap in r²SCAN+rVV10 is usually too narrow, so it needn't be nearer the real one than the gap without."], "values": {"sites": {"Na": {"Vzz_1e21_V_per_m2": -0.08, "asymmetry": 0.25, "isotope": "23Na", "quadrupole_coupling_size_MHz": 0.201, "highest_NQR_line_MHz": 0.102}, "Sr": {"Vzz_1e21_V_per_m2": 3.85, "asymmetry": 0.0, "isotope": "87Sr", "quadrupole_coupling_size_MHz": 28.4, "highest_NQR_line_MHz": 4.74}, "Bi": {"Vzz_1e21_V_per_m2": 28.7, "asymmetry": 0.0, "Vzz_axis": "along c", "isotope": "209Bi", "quadrupole_coupling_size_MHz": 293, "highest_NQR_line_MHz": 48.8}, "H": {"Vzz_1e21_V_per_m2": 0.107, "asymmetry": 0.0, "isotope": "2H", "quadrupole_coupling_size_MHz": 0.0074, "highest_NQR_line_MHz": 0.0056}}}, "structure": {"cell": {"a": 4.847, "c": 5.194}, "sites": [["Na", "2e", 0, 0.5, 0.5], ["Sr", "1a", 0, 0, 0], ["Bi", "1c", 0.5, 0.5, 0], ["H", "1b", 0, 0, 0.5]], "relaxed_in": "r²SCAN+rVV10", "starting_structure": "a calculated one from the Alexandria database"}, "ground_state": {"method": "r²SCAN+rVV10", "program": "dft", "energy_above_hull_meV_per_atom": 24, "magnetic_order": "none"}, "notes_on_the_results": {"notes": ["By Löwdin's projections, Bi's p orbital along the axis of Vzz holds 1.41 electrons, and the two across it 1.44 each on average. These counts move charge from anions to cations, so they compare only between sites with like neighbours, and to about 0.03 electron. In our tests an imbalance of under 0.2 electron followed the gradient poorly."]}, "run_times": {"this_property": ["r²SCAN+rVV10 single point with electric field gradients (5 atoms, 320 k-points, 800 eV cutoff): 17 s on 4 vCPUs (Intel Xeon).", "r²SCAN+rVV10 single point (5 atoms, 320 k-points): 13 s on 4 vCPUs (Intel Xeon).", "Together these used 2.0 vCPU-minutes."]}}